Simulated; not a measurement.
{"film": "amorphous Ga–Zn oxide (Ga:Zn = 1:2)", "defect": "an oxygen vacancy", "method": "Plane-wave PAW DFT in VASP 6.6.1, with the potentials In_d, Ga_d_GW, Zn, O and H, at 450 eV, in a periodic amorphous cell of about 72 metal atoms, made self-consistent at the one k-point (¼, ¼, ¼). Each run begins with a rough one in PBEsol, which in a charged cell gives a BRMIX warning, as it starts from neutral atoms. Every run is a single point at a structure that r²SCAN relaxed in our DFT code, in a cell that a learned potential had quenched. A defect's structure is a minimum from a search about one site. It needn't be the lowest there, nor its charge the stable one. The cell has one defect for about 100 O, and a uniform background cancels any charge. Its O are matched to the perfect film's by the least movement, which also names any vacant site, and a distance from the defect is from the nearest of that site and its H. r²SCAN and LAK are meta-GGAs, and HSE06 is a screened hybrid. A hyperfine coupling, as ESR or ENDOR sees it, is between the cell's one unpaired electron and a nucleus, with the atoms at rest, scalar relativity and no spin–orbit coupling. It has an isotropic (Fermi contact) part and a dipolar one, and its principal values include both. The core's polarisation is included for O, and left out for the metals. The nuclear g-factors are 5.586 for ¹H, −0.758 for ¹⁷O, 1.231 for ¹¹⁵In, 1.344 for ⁶⁹Ga and 0.350 for ⁶⁷Zn, from PySCF's table. An atom's spin is that within its own sphere, so the atoms' spins add up to less than one, and H's small sphere holds only about 37% of a neutral H atom's. The spread is the share of the atoms over which the spin lies, by the participation ratio of their spins' sizes. The pattern's standard deviation is that in field of all the ESR lines together, resolved splittings included, from the couplings of all the cell's In, Ga and H, taken as those isotopes, over all directions, at a g of 2 and in a much greater field. It isn't one line's width, and where one nucleus gives most of it, ESR may see separate lines. In, Ga and Zn count as bonded to O within 2.65, 2.35 and 2.5 Å, and to H within 2.45, 2.2 and 2.25, and H to O within 1.3.", "film's_making": "The film is modelled by 7 cubic, periodic and stoichiometric cells of 156 atoms, with no surface and no hydrogen of their own. A learned potential cooled each from a melt, at 30 K/ps from 1,900 to 700 K, at no pressure. Most compositions were cooled more slowly, but those like this one then tend to crystallise. 1 more of this film's cells was dropped for beginning to crystallise. r²SCAN relaxed the cells to zero pressure, though a cube keeps a shear stress of about 1 GPa, and aged them: it put a vacancy (neutral, and +2) or a proton at each O, or a hydride beside each metal atom, relaxed, undid that and relaxed again, and kept any form that was over 0.04 eV lower with no O–O or metal–metal bond. A wider search can still find lower ones. A sputtered or ALD film isn't made so, and its structure may differ.", "known_errors": "Such a form is almost never the stable one, and many sites have none. Of about 2,100, 99% lay over the mean of the two neighbouring charges in HSE06, and a neutral H atom by 1.7 to 3.2 eV. In eight small radicals in r²SCAN, each element's largest principal values were on average within 3% of those of PySCF with all electrons. In another, whose spin lies in a p orbital of O, r²SCAN's isotropic part there was 50% too large, and HSE06's 4%. At a Zn with spin in its d shell, the core's term that is left out can exceed the isotropic coupling. In six defects' cells in r²SCAN, four k-points moved the largest isotropic coupling by at most 3%, though in three the gap closed, so a larger cell, which wasn't tried, might not hold the electron so. LAK's and HSE06's values are at r²SCAN's structure, and would differ at their own. No second code has repeated a film.", "lab_check": "Against the largest principal values at ten nuclei, of interstitial Zn in ZnSe, H in CaF₂, muonium in MgO and the radicals ZnH, GaO and InO, HSE06's median miss was 5%, with eight within 30%, which passes our bars of 15% and three quarters. r²SCAN's was 5%, and LAK's 6%. But the only Ga and In among them, in GaO and InO, were 46 and 68% too small in HSE06, 30 and 44% in r²SCAN, and 10 and 12% in LAK. We found no measured coupling of a vacancy, or in a film.", "series": "Hyperfine couplings: oxygen vacancies in amorphous Ga–Zn oxide (Ga:Zn = 1:2)", "cell": {"name": "cell 5, site 138, from a later search", "atoms_with_no_defect": "Ga24 Zn48 O84", "side_Å": 12.67, "film's_density_g/cm³": 5.14}, "charge": "+1", "metals_about_the_vacant_site_in_the_perfect_film": "GaZn3", "atoms_within_4_Å_of_the_defect_or_described_below,_by_their_numbers_in_this_cell,_xyz_in_Å": "the vacant site: 0.00 0.00 0.00; Ga 2: -1.63 0.55 -0.91; Zn 30: 0.40 1.82 1.18; Zn 27: 2.13 0.05 -0.92; Zn 66: 0.21 -1.31 2.11; O 75: 1.89 1.65 -0.08; O 122: -1.40 2.18 0.36; O 101: 0.44 0.59 2.75; O 112: -1.75 -1.04 -2.25; O 150: 1.63 -0.75 -2.50; O 74: -3.20 -0.11 -0.10; O 130: -1.46 -1.98 2.27; Zn 36: -0.15 -1.43 -3.17; O 141: -2.08 1.80 -2.23; O 115: 2.00 -1.69 2.46; O 145: 3.61 -0.87 -0.05; Zn 41: -3.06 -1.91 -1.05; O 105: 0.53 2.05 -3.17; Zn 68: -2.64 2.22 1.79; Zn 47: -3.25 -1.23 -3.71; Zn 28: -1.71 3.54 -1.18", "about_this_form": ["In r²SCAN this form's highest filled level lies over the conduction edge or within 0.6 eV of it, so in a larger cell the band may take its electrons."], "electrons": "one more than O²⁻, OH⁻, H⁻ and H₂ need", "energy_over_the_mean_of_the_two_neighbouring_charges'_forms_in_HSE06_in_dft,_which_is_positive_if_this_form_is_never_the_stable_one_eV": 0.6, "spin's_spread": {"r²SCAN": 0.039, "LAK": 0.04, "HSE06": 0.031}, "atom_with_the_most_spin_in_its_sphere": {"r²SCAN": "Ga 2", "LAK": "Ga 2", "HSE06": "Ga 2"}, "nuclei,_which_are_any_H_and_the_atoms_with_the_most_spin_or_contact_density": [{"nucleus": "⁶⁹Ga of atom 2", "neighbours": "O at 1.87, 1.88, 2.08 and 2.09 Å; nearest metal Zn at 2.85 Å", "from_the_defect_Å": 1.94, "in_the_perfect_film": "O at 1.87, 1.87, 1.90, 2.06 and 2.15 Å; nearest metal Zn at 2.86 Å", "moved_from_there_Å": 0.1, "spin_in_s,_p_and_d": {"r²SCAN": "0.129 0.088 0.002", "LAK": "0.131 0.086 0.000", "HSE06": "0.138 0.091 0.004"}, "isotropic_coupling_MHz": {"r²SCAN": 2533, "LAK": 2613, "HSE06": 2682}, "principal_values_MHz": {"r²SCAN": [2477, 2480, 2642], "LAK": [2552, 2557, 2729], "HSE06": [2623, 2626, 2797]}}, {"nucleus": "¹⁷O of atom 122", "neighbours_(and_how_many_O_each_metal_has)": "Zn at 1.89 Å (3 O), Zn at 2.01 Å (4 O), Zn at 2.07 Å (4 O), Ga at 2.08 Å (4 O)", "from_the_defect_Å": 2.62, "in_the_perfect_film": "Zn at 1.87 Å (3 O), Zn at 2.00 Å (4 O), Zn at 2.01 Å (4 O), Ga at 2.15 Å (5 O)", "moved_from_there_Å": 0.16, "spin_in_s,_p_and_d": {"r²SCAN": "0.012 0.043 0.000", "LAK": "0.012 0.046 0.000", "HSE06": "0.013 0.043 0.000"}, "isotropic_coupling_MHz": {"r²SCAN": -116, "LAK": -115, "HSE06": -121}, "principal_values_MHz": {"r²SCAN": [-107, -107, -133], "LAK": [-106, -106, -131], "HSE06": [-112, -112, -140]}}, {"nucleus": "¹⁷O of atom 112", "neighbours_(and_how_many_O_each_metal_has)": "Zn at 1.88 Å (4 O), Zn at 1.98 Å (4 O), Ga at 2.09 Å (4 O), Zn at 2.10 Å (4 O)", "from_the_defect_Å": 3.03, "in_the_perfect_film": "Zn at 1.89 Å (4 O), Zn at 1.98 Å (4 O), Ga at 2.06 Å (5 O), Zn at 2.09 Å (4 O)", "moved_from_there_Å": 0.06, "spin_in_s,_p_and_d": {"r²SCAN": "0.010 0.041 0.000", "LAK": "0.010 0.045 0.000", "HSE06": "0.010 0.040 0.000"}, "isotropic_coupling_MHz": {"r²SCAN": -90, "LAK": -90, "HSE06": -93}, "principal_values_MHz": {"r²SCAN": [-82, -82, -106], "LAK": [-82, -82, -106], "HSE06": [-84, -85, -109]}}, {"nucleus": "⁶⁷Zn of atom 47", "neighbours": "O at 1.93, 1.95, 2.01 and 2.10 Å; nearest metal Zn at 2.76 Å", "from_the_defect_Å": 5.08, "in_the_perfect_film": "O at 1.92, 1.96, 2.01 and 2.09 Å; nearest metal Zn at 2.75 Å", "moved_from_there_Å": 0.06, "spin_in_s,_p_and_d": {"r²SCAN": "0.006 0.004 0.002", "LAK": "0.005 0.004 0.002", "HSE06": "0.005 0.004 0.001"}, "isotropic_coupling_MHz": {"r²SCAN": 26.2, "LAK": 23.5, "HSE06": 23.1}, "principal_values_MHz": {"r²SCAN": [25.1, 25.6, 27.9], "LAK": [22.4, 22.9, 25.4], "HSE06": [22.2, 22.5, 24.7]}}, {"nucleus": "⁶⁷Zn of atom 68", "neighbours": "O at 1.89, 1.95 and 1.96 Å; nearest metal Ga at 2.94 Å", "from_the_defect_Å": 3.89, "in_the_perfect_film": "O at 1.87, 1.94 and 1.96 Å; nearest metal Ga at 2.85 Å", "moved_from_there_Å": 0.12, "spin_in_s,_p_and_d": {"r²SCAN": "0.006 0.002 0.000", "LAK": "0.005 0.002 0.000", "HSE06": "0.006 0.002 0.000"}, "isotropic_coupling_MHz": {"r²SCAN": 27.6, "LAK": 24.0, "HSE06": 24.6}, "principal_values_MHz": {"r²SCAN": [27.0, 27.3, 28.5], "LAK": [23.3, 23.6, 25.0], "HSE06": [23.9, 24.3, 25.5]}}, {"nucleus": "⁶⁷Zn of atom 28", "neighbours": "O at 1.96, 1.96, 2.06 and 2.07 Å; nearest metal Zn at 2.88 Å", "from_the_defect_Å": 4.1, "in_the_perfect_film": "O at 1.93, 1.96, 2.01 and 2.08 Å; nearest metal Zn at 2.92 Å", "moved_from_there_Å": 0.06, "spin_in_s,_p_and_d": {"r²SCAN": "0.003 0.002 0.001", "LAK": "0.003 0.001 0.001", "HSE06": "0.003 0.001 0.000"}, "isotropic_coupling_MHz": {"r²SCAN": 15.2, "LAK": 12.9, "HSE06": 13.2}, "principal_values_MHz": {"r²SCAN": [14.7, 14.9, 16.0], "LAK": [12.4, 12.6, 13.7], "HSE06": [12.7, 13.0, 13.9]}}], "ESR_pattern's_standard_deviation_mT": {"whole": {"r²SCAN": 101.2, "LAK": 104.4, "HSE06": 107.2}, "without_the_nucleus_that_adds_most": {"r²SCAN": 1.5, "LAK": 1.3, "HSE06": 1.2}}, "run_times": ["r²SCAN single point with spin, and hyperfine couplings, in VASP (155 atoms): 958 s on 16 vCPUs (Intel Xeon).", "LAK single point with spin, and hyperfine couplings, in VASP (155 atoms): 1,091 s on 16 vCPUs (AMD EPYC).", "HSE06 single point with spin, and hyperfine couplings, in VASP (155 atoms): 3,429 s on 32 vCPUs (Intel Xeon)."]}